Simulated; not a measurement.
{"formula": "Sc2GeN", "space_group": "R-3m", "property": "vacancy", "of": {"defect": "Sc vacancy", "charge": 0}, "method": {"name": "r²SCAN supercell, relaxed in a fixed cell", "program": "dft", "known_error": "In 25 pure metals the vacancy's energy was 0.3 eV from the measured one on average and up to 1.1 eV off; no alloy or metallic compound was checked, and of magnetic compounds only two oxides, whose O vacancies were 0.3 and 0.9 eV too high."}, "notes": ["It is in a supercell of 48 atoms that repeats every 9.5 Å.", "In the compound the chemical potential of Sc is at most its element's, and wherever it is lower, the vacancy costs less by as much."], "values": {"formation_energy_with_its_atom_put_in_its_element_eV": 3.28, "the_same_with_no_atom_moved_eV": 4.37, "element_as": "hcp Sc (space group P6_3/mmc, ferromagnetic in r²SCAN, unlike the real metal; the moments lower that metal by about 40 meV per Sc atom)", "change_of_net_moment_muB": 0.0}, "structure": {"cell": {"a": 3.245, "c": 20.168}, "sites": [["Sc", "6c", 0, 0, 0.2271], ["Ge", "3a", 0, 0, 0], ["N", "3b", 0, 0, 0.5]], "relaxed_in": "r²SCAN", "starting_structure": "a guess, made by putting other elements into a known structure and scaling its cell"}, "ground_state": {"method": "r²SCAN", "program": "dft", "energy_above_hull_meV_per_atom": 115, "magnetic_order": "none"}, "notes_on_the_results": {"notes": ["Relaxing moves the nearest atoms: 3 N by 0.20 Å outwards.", "A learned potential (PET-OMat) gave DFT its first guess, and found no other low minimum by pushing the atoms around this vacancy."]}, "run_times": {"this_property": ["The learned potential PET-OMat, relaxations of a supercell with a vacancy (47 atoms, 1 defect position): 37 s on 16 vCPUs (AMD EPYC).", "r²SCAN relaxation in a fixed cell, 2 runs (24 k-points, 5 steps): 29 s (47 atoms) and 47 s (48 atoms) on 16 vCPUs (AMD EPYC).", "r²SCAN single point, 4 runs (47 atoms): from 23 s (24 k-points) to 96 s (180 k-points) on 16 vCPUs (AMD EPYC), summing to 3.4 min.", "r²SCAN single point, 2 runs (4 atoms): 6 s (288 k-points) and 17 s (2,160 k-points) on 4 vCPUs (AMD EPYC).", "Together these used 86 vCPU-minutes.", "Its runs, timed or not, include those on the perfect crystal, but not any shared ones behind its element's energy."]}}